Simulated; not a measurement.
{"formula": "AgSn2(PO4)3", "space_group": "R-3c", "property": "effective masses", "method": {"name": "r²SCAN without spin–orbit coupling or phonons, as the bare bands' conductivity masses, averaged over each edge's carriers at 300 K", "program": "The DFT code and BoltzTraP2 26.3.1", "known_error": "We have no test on bands as narrow as its holes', whose masses depend strongly on the functional, and whose real carriers often hop as small polarons, while in our tests the electrons' masses of 12 semiconductors were 8% off HSE06's."}, "notes": ["A carrier's mass is the harmonic mean over directions.", "The distance to the next band is the least at one k-point, among the states within 0.1 eV of the edge.", "Spin–orbit coupling on its heavy atoms can change the masses markedly.", "The remaining notes are on the crystal's structure and ground state.", "r²SCAN puts Cu's and Ag's filled d levels too high, so such a compound's gap is typically 0.8 to 1.5 eV too narrow, and can close."], "structure": {"cell": {"a": 8.658, "c": 22.618}, "sites": [["Ag", "6b", 0, 0, 0], ["Sn", "12c", 0, 0, 0.147], ["P", "18e", 0.2915, 0, 0.25], ["O", "36f", 0.0232, 0.1899, 0.9114], ["O", "36f", 0.0275, 0.2089, 0.1942]], "relaxed_in": "r²SCAN", "starting_structure": "a calculated one from the Materials Cloud three-dimensional crystals database, as copied in the data set Massive Atomic Diversity"}, "values": {"electron_mass_mₑ": 0.42, "electron_masses_by_direction_mₑ": {"in the ab plane": 0.43, "along c": 0.42}, "electron_density_of_states_mass_mₑ": 0.42, "effective_density_of_conduction_states_at_300_K_per_cm3": 6.8e+18, "conduction_bottom_at": "Γ", "distance_to_the_next_conduction_band_eV": 0.95, "hole_mass_mₑ": 5.9, "hole_masses_by_direction_mₑ": {"in the ab plane": 7.7, "along c": 4.0}, "hole_density_of_states_mass_mₑ": 10, "effective_density_of_valence_states_at_300_K_per_cm3": 8.4e+20, "valence_top_at": "Γ", "distance_to_the_next_valence_band_eV": 0.0}, "ground_state": {"method": "r²SCAN", "program": "dft", "energy_above_hull_meV_per_atom": 0, "magnetic_order": "none"}, "notes_on_the_results": {"notes": ["Two bands meet at the valence top."]}, "run_times": {"this_property": ["r²SCAN single point with band energies, 5 runs (36 atoms, 25 k-points): from 11 s (bands at 19 k-points) to 59 s (bands at 320 k-points) on 16 vCPUs (AMD EPYC), summing to 2.7 min.", "BoltzTraP2, band interpolation and Boltzmann transport (36 atoms, 5 bands, 243 irreducible k-points): 3 s on 4 vCPUs (AMD EPYC).", "Together these used 43 vCPU-minutes."]}}